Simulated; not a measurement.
{"formula": "SmAm4Se5", "space_group": "R-3m", "property": "relaxed structure and formation energy", "method": {"name": "r²SCAN+rVV10", "program": "our DFT code", "known_error": "On compounds of Pa to Cm in our tests, with or without rVV10, it missed over 50 measured formation enthalpies by 0.07 to 0.08 eV per atom and 147 volumes by 2.2% on average."}, "notes": ["DFT took every step of the relaxation. No distortion of lower symmetry was looked for, except any that an order of spins or orbitals brings, so the crystal may be unstable against one.", "The values with spin–orbit coupling rest on a further run, with no atom moved and the spins started along c. All the others leave it out. The coupling's change in the states at the Fermi level is from a coarse mesh of k-points, which in our tests left it up to 0.06 per eV per atom off.", "The hull is built from a list of measured and predicted phases of these elements, in the same method. Most of those were relaxed by a learned potential and then loosely by DFT, which in a few left the potential's cell as it was.", "The density takes Am's mass number as 243.", "The states at the Fermi level are averaged over about 0.1 eV.", "A label such as Am1 counts that element's sites, in the structure's order.", "Our list of phases has no other structure of this formula, so none was compared.", "Nearly all the compounds of Am from which the hull is built are copies of like elements' compounds, so a missing competing phase is likelier than usual.", "Sm is calculated as trivalent, with its 4f electrons held in the core, so their moment and levels are left out. Its PAW file is pslibrary's, regenerated with an added f projector that was set by agreement with VASP.", "Holding 4f in the core leaves false steps in formation energy from one lanthanide to the next. The energy above the hull mostly cancels these steps. A frozen 4f shell overstates the lanthanides' contraction. In our r²SCAN tests against measured cells, insulators' volumes were typically 2% too large with Pr or Nd and 1 to 2% too small with Dy to Tm, against 0.5% too large with Y, La or Lu.", "A partly filled 5f shell has several states in r²SCAN, and a calculation can end in one that is up to 0.1 eV per atom above the lowest, with another gap and another ranking of the magnetic orders. In our tests, r²SCAN's volumes for metals with moments on americium ran from 4 to 15% too large. In our tests against measurement, r²SCAN bound trivalent americium too weakly, by about 0.8 eV for each Am atom, and tetravalent by 0.4. So it can make americium divalent where it really isn't.", "The moments on americium are the spins alone, without the orbital moment. In trivalent americium, the usual kind, the orbital moment cancels the spin, so americium may really have no moment.", "Americium has no stable isotope, so this crystal is radioactive.", "The formation energy isn't corrected for spin–orbit coupling.", "Its values with spin–orbit coupling are our DFT code's without it, plus the changes that VASP finds in r²SCAN, since our DFT code can't add it with our PAW files that hold 4f electrons in the core.", "r²SCAN+rVV10 can give a metal moments that are too large, or that the real one lacks, and can choose the wrong order."], "caution": "Some of these results are doubtful; see the notes after them.", "structure": {"cell": {"a": 4.21, "c": 51.706}, "sites": [["Sm", "3a", 0, 0, 0], ["Am", "6c", 0, 0, 0.2004], ["Am", "6c", 0, 0, 0.3992], ["Se", "3b", 0, 0, 0.5], ["Se", "6c", 0, 0, 0.0993], ["Se", "6c", 0, 0, 0.3011]], "relaxed_in": "r²SCAN+rVV10", "before_relaxation": {"source": "a guess, made by putting other elements into another crystal's structure, with its cell estimated from like compounds, by learned potentials and a fit to DFT's volumes", "space_group": "R-3m", "cell": {"a": 4.237, "c": 52.267}, "sites": [["Sm", "3a", 0, 0, 0], ["Am", "6c", 0, 0, 0.2005], ["Am", "6c", 0, 0, 0.3987], ["Se", "3b", 0, 0, 0.5], ["Se", "6c", 0, 0, 0.0989], ["Se", "6c", 0, 0, 0.3016]]}}, "values": {"formation_energy_eV_per_atom": -2.122, "energy_above_hull_meV_per_atom": 2, "band_gap_eV": 0.0, "states_at_fermi_level_per_eV_per_atom": 0.28, "unenhanced_sommerfeld_coefficient_mJ_per_K2_per_mol_of_atoms": 0.67, "density_g_per_cm3": 9.52, "volume_Å3_per_atom": 26.46, "magnetic_order_without_4f_moments": "ferromagnetic", "kind_of_order_is_decided_in_this_method": false, "net_moment_without_4f_moments_μB_per_formula_unit": 27.8, "band_gap_with_spin_orbit_eV": 0.0, "states_at_fermi_level_with_spin_orbit_per_eV_per_atom": 0.38, "dimensions_of_bonding": 3, "is_polar": false, "nearest_neighbours_Å": {"Sm–Se": 2.95, "Am–Se": 2.98}, "neighbours": {"Sm": "6 Se at 2.95 Å [SmSe₆ octahedron]", "Am1": "6 Se at 2.99 Å [AmSe₆ octahedron]", "Am2": "6 Se (3 at 2.98 and 3 at 2.99 Å) [AmSe₆ octahedron]", "Se1": "6 Am at 2.99 Å", "Se2": "6 Am (3 at 2.98 and 3 at 2.99 Å)", "Se3": "3 Sm at 2.95 Å and 3 Am at 2.99 Å"}, "lowest_mixture_of_other_formulas": [{"formula": "SmAm3Se4", "space_group": "P2/c", "share_of_atoms": 0.8, "formation_energy_eV_per_atom": -2.127, "structure_is_by_analogy": true}, {"formula": "AmSe", "space_group": "Fm-3m", "share_of_atoms": 0.2, "formation_energy_eV_per_atom": -2.108, "structure_is_by_analogy": true}], "energy_above_that_mixture_meV_per_atom": 2}, "notes_on_the_results": {"notes": ["The formation energy is relative to rhombohedral Sm, double hcp Am (antiferromagnetic in r²SCAN+rVV10, unlike the real metal) and trigonal Se.", "The relaxed crystal is itself among the listed phases, one built by analogy with a form of SmY₄Se₅.", "The magnetic order is undecided, since the lowest states are too close to rank with confidence.", "Its electrons could fill whole bands, but these overlap the next by at least 1.15 eV. DFT can miss strong correlation in the 5f bands of americium, so the real states at the Fermi level may be quite different."]}, "run_times": {"relaxation_and_ground_state": ["Our DFT code, r²SCAN+rVV10 single point (10 atoms, 49 k-points, spin-polarised): 50 s on 4 vCPUs (AMD EPYC).", "Our DFT code, r²SCAN+rVV10 single point, 24 runs (spin-polarised): from 17 s (10 atoms, 196 k-points, light settings) to 88 s (10 atoms, 1,600 k-points, light settings) on 16 vCPUs (AMD EPYC), summing to 15 min.", "Our DFT code, r²SCAN+rVV10 single point (40 atoms, 400 k-points, spin-polarised, light settings): 16 min on 32 vCPUs (AMD EPYC).", "Our DFT code, r²SCAN+rVV10 relaxation (10 atoms, 169 k-points, spin-polarised, 5 steps): 94 s on 16 vCPUs (AMD EPYC).", "Our DFT code, r²SCAN+rVV10 single point with band energies (10 atoms, 392 k-points, bands at 111 k-points, spin-polarised): 43 s on 16 vCPUs (AMD EPYC)."]}}